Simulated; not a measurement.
{"formula": "LaPrZr2O7", "space_group": "Imma", "property": "effective masses", "method": {"name": "r²SCAN without spin–orbit coupling or phonons, as the bare bands' conductivity masses, averaged over each edge's carriers at 300 K", "program": "Our DFT code and BoltzTraP2 26.3.1", "known_error": "We have no test with 4f electrons in the core, and in our tests against HSE06 with spin–orbit coupling, r²SCAN's mean masses were 8% off for the electrons of 12 semiconductors and 13% off for the holes of nine, which were mostly too light."}, "notes": ["A carrier's mass is the harmonic mean over directions.", "The distance to the next band is the least at one k-point, among the states within 0.1 eV of the edge.", "Real 4f levels, which are left out, can lie within the gap, and then take the place of a band edge.", "Coordinates of k are in the reciprocal axes of the conventional cell.", "The remaining notes are on the crystal's structure and ground state.", "Pr is calculated as trivalent, with its 4f electrons held in the core, so their moment and levels are left out. Its PAW file is pslibrary's, regenerated with an added f projector that was set by agreement with VASP.", "Pr's filled 4f level can really lie above the anions' bands, and narrow the gap greatly.", "The gap in r²SCAN is usually too narrow, unless a real 4f level lies inside it."], "structure": {"cell": {"a": 7.619, "b": 7.638, "c": 10.789}, "sites": [["La", "4c", 0.25, 0.25, 0.25], ["Pr", "4a", 0, 0, 0], ["Zr", "4b", 0, 0, 0.5], ["Zr", "4d", 0.25, 0.25, 0.75], ["O", "4e", 0, 0.25, 0.1247], ["O", "4e", 0, 0.25, 0.4184], ["O", "4e", 0, 0.25, 0.8329], ["O", "16j", 0.2079, 0.0433, 0.6246]], "relaxed_in": "r²SCAN", "starting_structure": "a guess, made by putting other elements into another crystal's structure, and relaxing or resizing it with learned potentials"}, "values": {"electron_mass_mₑ": 1.0, "electron_masses_by_direction_mₑ": {"along a": 0.95, "along c": 1.0, "along b": 1.1}, "electron_density_of_states_mass_mₑ": 0.95, "effective_density_of_conduction_states_at_300_K_per_cm3": 2.3e+19, "conduction_bottom_at": "Γ", "distance_to_the_next_conduction_band_eV": 0.58, "hole_mass_mₑ": 1.8, "hole_masses_by_direction_mₑ": {"along b": 1.6, "along c": 1.9, "along a": 1.9}, "hole_density_of_states_mass_mₑ": 4.1, "effective_density_of_valence_states_at_300_K_per_cm3": 2.1e+20, "valence_top_at": "zone-boundary point k = (0, 0, 1)", "distance_to_the_next_valence_band_eV": 0.0}, "ground_state": {"method": "r²SCAN", "program": "our DFT code", "energy_above_hull_meV_per_atom": 0, "magnetic_order_without_4f_moments": "none"}, "run_times": {"this_property": ["Our DFT code, r²SCAN single point with band energies, 6 runs (22 atoms, 3×3×3 k-mesh): from 7 s (bands at 38 k-points) to 39 s (bands at 320 k-points) on 16 vCPUs (Intel Xeon), summing to 2.1 min.", "BoltzTraP2, band interpolation and Boltzmann transport (22 atoms, 8 bands, 540 irreducible k-points): 20 s on 4 vCPUs (AMD EPYC).", "Together these used 34 vCPU-minutes."]}}